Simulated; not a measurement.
{"formula": "ScRu2SiC", "space_group": "Cmcm", "property": "relaxed structure and formation energy", "method": {"name": "r²SCAN", "program": "dft", "known_error": "On alloys and other crystals with few anions or none in our tests, it missed measured formation enthalpies by 0.05 eV per atom and volumes by 1.5% on average. Its competing phases and elements may have used any of our builds. Put on one zero, their energies agreed within 0.13 meV per atom in nine of ten, but about one magnetic run in fifty ended in another state."}, "notes": ["DFT took every step of the relaxation. No distortion of lower symmetry was looked for, except any that an order of spins or orbitals brings, so the crystal may be unstable against one.", "In our tests the cohesive energies of 22 transition metals missed by 0.4 eV per atom on average, and a compound carries its elements' errors in proportion.", "The states at the Fermi level are averaged over about 0.1 eV.", "Our list of phases has no other structure of this formula, so none was compared."], "caution": "Some of these results are doubtful; see the notes after them.", "values": {"formation_energy_eV_per_atom": -0.588, "energy_above_hull_meV_per_atom": 49, "cohesive_energy_eV_per_atom": 6.37, "band_gap_eV": 0.0, "states_at_fermi_level_per_eV_per_atom": 0.5, "unenhanced_sommerfeld_coefficient_mJ_per_K2_per_mol_of_atoms": 1.19, "density_g_per_cm3": 6.76, "volume_Å3_per_atom": 14.11, "magnetic_order": "none", "dimensions_of_bonding": 3, "is_polar": false, "nearest_neighbours_Å": {"Ru–C": 1.84, "Ru–Si": 2.41, "Sc–C": 2.56}, "neighbours": {"Sc": "4 C at 2.56 Å, 3 Si at 3.08 Å, 10 Ru (4 at 3.09, 4 at 3.21 and 2 at 3.58 Å) and 4 Sc at 3.62 Å", "Ru": "1 C at 1.84 Å, 3 Si (2 at 2.41 and 1 at 2.42 Å), 3 Ru (1 at 2.75 and 2 at 2.78 Å) and 4 Sc (2 at 3.09 and 2 at 3.21 Å)", "Si": "6 Ru (4 at 2.41 and 2 at 2.42 Å) and 3 Sc at 3.08 Å", "C": "2 Ru at 1.84 Å (180° apart) and 4 Sc at 2.56 Å [CRu₂Sc₄ octahedron, uneven bonds]"}, "shortest_distances_of_other_pairs_Å": {"Si–Si": 3.62}, "lowest_mixture_of_other_formulas": [{"formula": "ScRu4Si2", "space_group": "Pnma", "share_of_atoms": 0.509, "formation_energy_eV_per_atom": -0.692, "structure_is_by_analogy": true}, {"formula": "Sc3RuC4", "space_group": "C2/m", "share_of_atoms": 0.291, "formation_energy_eV_per_atom": -0.589, "structure_is_from": "the Materials Project"}, {"formula": "ScRu4Si3", "space_group": "I4_1/amd", "share_of_atoms": 0.145, "formation_energy_eV_per_atom": -0.778, "structure_is_from": "our own calculations"}, {"formula": "C", "share_of_atoms": 0.054}], "energy_above_that_mixture_meV_per_atom": 49, "lower_form_from_a_second_start": {"space_group": "Cmcm", "cell": {"a": 3.077, "b": 12.25, "c": 7.174}, "sites": [["Sc", "4c", 0, 0.4736, 0.25], ["Ru", "8f", 0, 0.1508, 0.0383], ["Si", "4c", 0, 0.7503, 0.25], ["C", "4a", 0, 0, 0]]}}, "structure": {"cell": {"a": 3.616, "b": 11.155, "c": 6.994}, "sites": [["Sc", "4c", 0, 0.4579, 0.25], ["Ru", "8f", 0, 0.1615, 0.0532], ["Si", "4c", 0, 0.7344, 0.25], ["C", "4a", 0, 0, 0]], "relaxed_in": "r²SCAN", "before_relaxation": {"source": "a calculated one from the Alexandria database", "space_group": "Cmcm", "cell": {"a": 3.623, "b": 11.27, "c": 7.043}, "sites": [["Sc", "4c", 0, 0.458, 0.25], ["Ru", "8f", 0, 0.1612, 0.0533], ["Si", "4c", 0, 0.7358, 0.25], ["C", "4a", 0, 0, 0]]}}, "notes_on_the_results": {"notes": ["The hull is built from a list of measured and predicted phases of these elements, in the same method. Most of those were relaxed by a learned potential and then loosely by DFT, which in a few left the potential's cell as it was. Where a further search of such a phase's structure and magnetic order ended lower and lowers the hull, that result counts.", "Through its 4 C, Sc shares edges with 4 Sc, and corners with 4 Sc (Sc–C–Sc 180°). That count leaves out Ru and Si.", "Started from a learned potential's guess instead, DFT relaxes the crystal into another form, with space group Cmcm and 13.52 Å³ per atom, which is 17 meV per atom lower, and which the energy above the hull doesn't count.", "Neighbours in that form: Sc has 4 C at 2.38 Å, 8 Ru (4 at 2.99 and 4 at 3.06 Å) and 2 Sc at 3.08 Å. Ru has 1 C at 1.87 Å, 3 Si (1 at 2.40 and 2 at 2.48 Å), 5 Ru (2 at 2.93, 1 at 3.04 and 2 at 3.08 Å) and 4 Sc (2 at 2.99 and 2 at 3.06 Å). Si has 6 Ru (2 at 2.40 and 4 at 2.48 Å) [distorted trigonal prism]. C has 2 Ru at 1.87 Å (180° apart) and 4 Sc at 2.38 Å [CRu₂Sc₄ octahedron, angles 80 to 100°]. The shortest Si–Si distance is 3.08 Å and Sc–Si 3.14 Å.", "The other values and the later notes are of the crystal, and not of that form.", "The formation energy is relative to hcp Sc (ferromagnetic in r²SCAN, unlike the real metal; the moments lower that metal by about 40 meV per Sc atom), hcp Ru, diamond Si and graphite.", "No lower state came from starting with parallel spins."]}, "run_times": {"relaxation_and_ground_state": ["The learned potential PET-MAD, first guess at the structure, which DFT may not use (10 atoms): 15 s on 4 vCPUs (Intel Xeon).", "r²SCAN single point, 10 runs (10 atoms): from 8 s (270 k-points, light settings) to 20 s (640 k-points) on 4 vCPUs, summing to 2.2 min.", "r²SCAN relaxation, 2 runs (10 atoms): 7 s (270 k-points, 7 steps) and 10 s (300 k-points, 5 steps) on 16 vCPUs (AMD EPYC).", "r²SCAN relaxation (10 atoms, 120 k-points, 5 steps): 12 s on 4 vCPUs (AMD EPYC).", "r²SCAN single point with band energies (10 atoms, 324 k-points, bands at 275 k-points): 8 s on 16 vCPUs (AMD EPYC).", "Together these used 17 vCPU-minutes."]}}